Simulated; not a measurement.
{"material": "amorphous SiO₂/largely crystalline HfO₂ with an oxide layer of 75% Gd and 25% Lu", "family": "dipole layers between amorphous silica and largely crystalline hafnia", "design": {"dopant": "Gd", "codopant": "Lu", "share": 25}, "added_cations_1e14_per_cm2": {"Gd": 5.44, "Lu": 1.81}, "method": "Learned potentials made this structure. NEP89 quenched the two films, and PET-MAD relaxed them, and then, with every mass set to 25 u, melted the middle of the stack at 5000 K, held it at 3200 K for 4.5 ps, cooled it to 1400 K in 9 ps and then to 100 K, and relaxed it. r²SCAN in VASP at 420 eV (PAW, Γ point, dipole correction) then relaxed it for up to 12 steps, towards 0.12 eV/Å. Atoms tagged 0 stayed where the potentials put them, and those tagged 2 moved as one body. A threshold shift is the vacuum step of a blank, which is the same stack with a layer of HfO₂, less this stack's. The learned potential is poor for open 4f shells, so it melted Y in place of Gd, and only the DFT relaxation tells the two apart. There Gd is trivalent, with its 4f electrons held in the core, so their levels are left out of the gap. Our DFT code has no PAW file of Eu, Gd or Yb with 4f in the core, so VASP calculated these cells. The undoped ones are our DFT code's.", "check_against_measurements": "This method missed its check: for six elements, differences between mean shifts were 0.32 V off, where 0.25 was allowed and predicting no change gives 0.44. That supports a large change's direction, and not its size. The other quantities are unchecked. Measured with Gd alone, in other stacks: about −0.35 V from a cap of unknown dose, though +0.11 V without the gate's silicon overlayer (Caraveo-Frescas et al., Applied Physics Letters, 2012). No measured shift was compared for Lu.", "limits": "There is no silicon channel, gate metal or fixed charge, and the layer was put at the interface by hand. The potentials have no explicit long-range electrostatics. PET-MAD's energies favour large dipoles more than r²SCAN's do, so it probably exaggerates differences between layers. The slab's free faces can set its gap. The melt's height is fixed by an assumed volume for each oxide, which the added thickness mostly repeats.", "note": "This is one small glass. Its step scatters from glass to glass by 0.6 to 1.2 V, depending on the layer, so only the mean of many is a prediction. A state's shares are of its weight inside VASP's PAW spheres, and another division would give other shares.", "zero_of_the_shifts": "The blank only adds HfO₂ to HfO₂, which should shift nothing, yet its vacuum step lies 0.26 ± 0.05 V from that of the stack with no layer, for an unknown cause. So the zero of these shifts is unsure by about that much, and those from the blank were mostly more negative than the measured ones.", "threshold_shift_of_all_cells_V": {"mean": -0.464, "standard_error": 0.085, "cells": 128, "mean_from_the_stack_with_no_layer": -0.2}, "r2SCAN": {"vacuum_step_hafnia_less_silica_eV": 0.52, "slab_gap_eV": 3.111, "highest_filled_state_shares": {"O": 0.91, "Si": 0.0, "Hf": 0.02, "Gd": 0.07, "Lu": 0.01}, "lowest_empty_state_shares": {"O": 0.53, "Si": 0.36, "Hf": 0.0, "Gd": 0.09, "Lu": 0.02}, "threshold_shift_V": -1.316, "largest_force_left_eV_per_angstrom": 0.473, "dopants": {"Gd": {"effective_coordination_number": 4.91, "oxygen_bond_angstrom": 2.268, "share_of_its_oxygens_on_Si": 0.3, "share_of_its_oxygens_on_Hf": 0.61}, "Lu": {"effective_coordination_number": 4.31, "oxygen_bond_angstrom": 2.133, "share_of_its_oxygens_on_Si": 0.22, "share_of_its_oxygens_on_Hf": 0.67}}, "Si_O_Si_bridges": 45, "oxygens_on_one_Si": 6, "O_O_bonds": 0}, "structure_from_the_learned_potentials": {"cell_angstrom": [10.5, 10.5, 29.0], "elements": "O Si O O Si O O O Si O O O Si Si O O Si O O Si Si Si O O O O O O O Si Si O O Si O Si Si O Si O O O O O O O Si O O Si O Si O Si O Si O O O Si O O O Si O O Si Si O O O O O O Hf O O Hf O Hf O Hf O O Hf O O O O O O Hf O O Hf Hf O O Hf O Hf O O O O O O Hf Hf Hf O Hf O Hf Hf O Hf O O O O Hf O O O Hf Hf O O Hf O O O Hf O O Hf O O O Hf O O O O Gd O O Gd O O O Gd O O O O O O Lu Lu Gd Gd Gd", "tags": "11101001111001111000000001101101110011010000100011111010011010010000101122212222121121212211212111112211211111222112112211221221122212111222122111111111111111111111", "positions_angstrom": [[0.814, 8.972, 12.164], [9.85, 9.669, 11.941], [5.957, 6.125, 9.03], [5.727, 4.44, 7.226], [3.312, 6.312, 13.975], [9.86, 3.636, 5.826], [4.069, 10.345, 7.564], [7.529, 7.789, 10.276], [0.661, 1.872, 11.732], [6.783, 3.788, 9.535], [5.995, 7.789, 12.41], [3.89, 1.062, 5.222], [5.192, 7.603, 6.01], [6.044, 0.968, 10.784], [0.752, 5.218, 10.17], [3.191, 5.835, 9.12], [1.614, 6.262, 9.263], [2.062, 2.992, 5.574], [9.553, 6.292, 5.984], [6.739, 4.906, 8.383], [4.602, 10.347, 6.019], [10.162, 10.208, 6.452], [0.714, 2.523, 7.762], [4.682, 3.587, 5.138], [3.867, 2.398, 7.48], [8.784, 9.011, 12.888], [2.903, 7.272, 12.634], [0.279, 1.008, 5.654], [8.85, 2.174, 9.004], [8.515, 8.669, 9.3], [3.622, 2.554, 5.861], [1.758, 7.663, 10.149], [4.749, 1.261, 11.767], [6.077, 8.29, 10.884], [6.201, 0.14, 6.187], [4.479, 6.776, 8.854], [2.158, 8.277, 11.61], [0.608, 1.592, 10.168], [4.22, 1.172, 8.506], [3.14, 0.981, 9.728], [7.399, 4.626, 5.25], [4.439, 8.884, 5.312], [8.222, 4.952, 7.697], [5.248, 6.187, 5.215], [5.641, 1.315, 9.245], [1.017, 6.368, 7.691], [5.783, 4.693, 5.633], [9.318, 7.638, 8.319], [5.539, 2.3, 16.565], [10.292, 4.729, 11.431], [3.259, 9.573, 11.649], [3.301, 0.683, 11.303], [10.168, 0.768, 12.427], [8.778, 4.847, 6.15], [6.266, 9.903, 10.931], [7.301, 9.563, 6.689], [8.658, 9.953, 5.911], [0.526, 3.413, 12.163], [2.004, 6.325, 14.982], [10.303, 7.266, 7.075], [7.336, 1.855, 11.154], [10.142, 0.188, 8.006], [4.367, 7.405, 7.38], [8.004, 2.95, 10.136], [7.586, 9.566, 8.292], [0.325, 8.695, 6.421], [10.347, 1.604, 8.773], [0.586, 2.57, 6.146], [8.949, 3.999, 10.873], [6.732, 8.081, 6.287], [9.432, 9.544, 10.349], [4.734, 7.94, 9.999], [8.761, 9.397, 21.848], [5.262, 6.674, 22.047], [1.762, 8.148, 23.433], [8.542, 7.643, 18.406], [3.503, 1.752, 23.857], [0.008, 0.312, 22.327], [5.255, 4.144, 21.85], [0.008, 5.56, 22.334], [1.217, 2.967, 18.243], [5.264, 8.147, 23.437], [3.499, 5.465, 20.228], [3.198, 3.89, 16.479], [7.009, 0.31, 22.334], [2.373, 8.24, 17.69], [7.007, 1.75, 23.862], [5.223, 7.943, 18.279], [0.012, 9.443, 23.8], [1.759, 6.673, 22.045], [8.956, 4.82, 17.952], [8.563, 3.94, 19.75], [1.758, 1.424, 22.041], [0.298, 2.237, 15.904], [8.756, 2.896, 23.438], [1.782, 9.526, 19.586], [3.449, 0.186, 20.154], [10.483, 6.997, 16.668], [8.939, 9.278, 19.699], [9.325, 10.037, 17.892], [1.756, 2.896, 23.434], [7.015, 9.443, 23.81], [5.045, 5.454, 18.06], [5.681, 0.066, 14.628], [3.511, 7.004, 23.857], [1.546, 0.327, 17.96], [9.338, 2.254, 19.2], [5.316, 4.293, 19.648], [6.394, 0.426, 16.422], [3.563, 6.847, 18.66], [0.008, 1.749, 23.858], [3.509, 5.561, 22.332], [8.76, 6.674, 22.046], [10.236, 1.379, 17.691], [1.934, 4.098, 19.7], [8.758, 1.427, 22.045], [1.597, 8.121, 15.892], [0.028, 0.013, 20.237], [3.514, 9.446, 23.808], [0.013, 7.001, 23.861], [8.138, 1.501, 16.565], [10.205, 6.427, 18.59], [5.267, 9.394, 21.852], [5.259, 1.423, 22.048], [7.046, 10.042, 20.065], [8.762, 8.147, 23.435], [7.008, 5.559, 22.335], [10.443, 5.064, 20.177], [3.673, 3.052, 19.419], [3.508, 0.31, 22.331], [6.999, 4.192, 23.811], [1.765, 9.395, 21.847], [2.63, 9.324, 14.659], [5.256, 2.898, 23.436], [5.013, 0.158, 17.93], [3.4, 8.204, 20.06], [5.103, 9.5, 19.574], [8.75, 4.146, 21.853], [7.013, 7.0, 23.862], [1.756, 4.145, 21.851], [8.944, 8.486, 16.482], [0.001, 4.192, 23.808], [3.504, 4.195, 23.808], [1.714, 5.615, 18.287], [0.066, 9.412, 15.546], [4.52, 3.337, 14.93], [7.026, 9.009, 16.51], [0.252, 8.018, 19.699], [8.103, 7.041, 13.124], [3.712, 4.854, 13.55], [8.065, 7.095, 15.216], [2.153, 1.383, 12.237], [6.112, 6.758, 16.407], [9.834, 5.89, 12.398], [4.483, 7.191, 14.796], [6.324, 4.735, 15.518], [6.801, 3.176, 18.934], [3.104, 1.564, 15.301], [7.022, 5.318, 20.295], [7.324, 3.446, 16.861], [4.575, 9.115, 13.756], [3.377, 1.741, 17.598], [1.24, 4.29, 16.37], [1.36, 0.682, 14.687]]}, "structure_after_r2SCAN": {"cell_angstrom": [10.5, 10.5, 29.0], "elements": "O Si O O Si O O O Si O O O Si Si O O Si O O Si Si Si O O O O O O O Si Si O O Si O Si Si O Si O O O O O O O Si O O Si O Si O Si O Si O O O Si O O O Si O O Si Si O O O O O O Hf O O Hf O Hf O Hf O O Hf O O O O O O Hf O O Hf Hf O O Hf O Hf O O O O O O Hf Hf Hf O Hf O Hf Hf O Hf O O O O Hf O O O Hf Hf O O Hf O O O Hf O O Hf O O O Hf O O O O Gd O O Gd O O O Gd O O O O O O Lu Lu Gd Gd Gd", "tags": "11101001111001111000000001101101110011010000100011111010011010010000101122212222121121212211212111112211211111222112112211221221122212111222122111111111111111111111", "positions_angstrom": [[0.827, 9.006, 12.112], [9.829, 9.637, 11.917], [5.96, 6.13, 9.007], [5.727, 4.44, 7.226], [3.33, 6.183, 13.835], [9.86, 3.636, 5.826], [4.069, 10.345, 7.564], [7.511, 7.781, 10.255], [0.656, 1.833, 11.714], [6.815, 3.808, 9.542], [5.966, 7.792, 12.376], [3.89, 1.062, 5.222], [5.192, 7.603, 6.01], [6.03, 0.977, 10.78], [0.74, 5.173, 10.09], [3.199, 5.825, 9.099], [1.622, 6.247, 9.254], [2.062, 2.992, 5.574], [9.553, 6.292, 5.984], [6.739, 4.906, 8.383], [4.602, 10.347, 6.019], [10.162, 10.208, 6.452], [0.714, 2.523, 7.762], [4.682, 3.587, 5.138], [3.867, 2.398, 7.48], [8.757, 8.951, 12.827], [2.9, 7.199, 12.529], [0.279, 1.008, 5.654], [8.852, 2.18, 9.003], [8.508, 8.662, 9.3], [3.622, 2.554, 5.861], [1.74, 7.655, 10.111], [4.73, 1.28, 11.743], [6.064, 8.299, 10.869], [6.201, 0.14, 6.187], [4.479, 6.776, 8.854], [2.158, 8.257, 11.583], [0.622, 1.569, 10.145], [4.22, 1.172, 8.506], [3.14, 0.952, 9.711], [7.399, 4.626, 5.25], [4.439, 8.884, 5.312], [8.222, 4.952, 7.697], [5.248, 6.187, 5.215], [5.639, 1.356, 9.234], [1.017, 6.368, 7.691], [5.783, 4.693, 5.633], [9.318, 7.638, 8.319], [5.551, 2.172, 16.387], [10.342, 4.703, 11.402], [3.28, 9.533, 11.608], [3.302, 0.645, 11.292], [10.116, 0.75, 12.368], [8.778, 4.847, 6.15], [6.241, 9.907, 10.854], [7.301, 9.563, 6.689], [8.658, 9.953, 5.911], [0.579, 3.386, 12.108], [2.014, 6.194, 14.823], [10.303, 7.266, 7.075], [7.325, 1.856, 11.154], [10.142, 0.188, 8.006], [4.367, 7.405, 7.38], [8.016, 2.947, 10.156], [7.586, 9.566, 8.292], [0.325, 8.695, 6.421], [10.347, 1.604, 8.773], [0.586, 2.57, 6.146], [8.961, 3.982, 10.905], [6.732, 8.081, 6.287], [9.426, 9.544, 10.318], [4.727, 7.938, 9.979], [8.721, 9.252, 21.602], [5.222, 6.53, 21.801], [1.722, 8.004, 23.187], [8.502, 7.516, 18.199], [3.464, 1.608, 23.611], [-0.032, 0.167, 22.081], [5.215, 4.0, 21.604], [-0.032, 5.416, 22.088], [1.192, 2.824, 18.064], [5.224, 8.003, 23.191], [3.469, 5.335, 20.004], [3.182, 3.738, 16.241], [6.97, 0.166, 22.088], [2.313, 8.108, 17.534], [6.968, 1.605, 23.616], [5.164, 7.824, 18.055], [-0.028, 9.299, 23.554], [1.72, 6.529, 21.799], [8.908, 4.702, 17.748], [8.51, 3.815, 19.542], [1.718, 1.28, 21.795], [0.287, 2.114, 15.749], [8.716, 2.752, 23.192], [1.744, 9.382, 19.365], [3.397, 0.051, 19.886], [10.48, 6.846, 16.508], [8.903, 9.158, 19.483], [9.267, 9.917, 17.673], [1.716, 2.752, 23.188], [6.975, 9.299, 23.564], [5.007, 5.327, 17.865], [5.658, 0.048, 14.46], [3.471, 6.86, 23.611], [1.478, 0.158, 17.681], [9.286, 2.136, 19.019], [5.281, 4.163, 19.445], [6.421, 0.329, 16.249], [3.529, 6.726, 18.477], [-0.032, 1.605, 23.612], [3.47, 5.416, 22.086], [8.721, 6.53, 21.8], [10.195, 1.272, 17.532], [1.912, 3.971, 19.493], [8.718, 1.283, 21.799], [1.559, 7.955, 15.744], [0.002, -0.118, 19.983], [3.474, 9.302, 23.562], [-0.027, 6.857, 23.615], [8.151, 1.406, 16.397], [10.165, 6.286, 18.404], [5.227, 9.25, 21.606], [5.22, 1.279, 21.802], [7.01, 9.902, 19.822], [8.723, 8.003, 23.189], [6.969, 5.415, 22.089], [10.401, 4.924, 19.954], [3.645, 2.952, 19.207], [3.469, 0.166, 22.085], [6.959, 4.048, 23.565], [1.726, 9.251, 21.601], [2.626, 9.135, 14.542], [5.216, 2.754, 23.19], [5.037, 0.009, 17.707], [3.376, 8.071, 19.861], [5.065, 9.386, 19.354], [8.71, 4.002, 21.607], [6.973, 6.856, 23.616], [1.716, 4.001, 21.605], [8.937, 8.356, 16.323], [-0.039, 4.048, 23.562], [3.465, 4.051, 23.562], [1.679, 5.481, 18.103], [0.039, 9.202, 15.34], [4.524, 3.141, 14.686], [7.022, 8.878, 16.189], [0.2, 7.893, 19.48], [8.09, 6.922, 13.05], [3.744, 4.76, 13.314], [8.143, 6.874, 15.101], [2.128, 1.302, 12.203], [6.142, 6.592, 16.284], [9.944, 5.884, 12.363], [4.504, 7.028, 14.676], [6.354, 4.57, 15.288], [6.76, 3.055, 18.73], [3.126, 1.347, 15.085], [6.983, 5.196, 20.06], [7.306, 3.315, 16.674], [4.576, 9.003, 13.78], [3.362, 1.582, 17.412], [1.199, 4.19, 16.148], [1.304, 0.517, 14.582]]}, "run_times": ["melt and quench of 2 cells with the learned potential PET-MAD, 64 runs (164 atoms): 1,991 to 5,593 s each on 4 vCPUs (AMD EPYC, Intel Xeon).", "r²SCAN relaxation in VASP, 128 runs (164 atoms): 2,190 to 6,919 s each on 16 vCPUs (AMD EPYC, Intel Xeon).", "a step, with no result as it stopped with an error, 8 runs: 3,705 to 4,633 s each on 16 vCPUs (AMD EPYC, Intel Xeon)."]}